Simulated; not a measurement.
{"formula": "RhPt9Sn2", "space_group": "P4/mmm", "property": "magnetocrystalline anisotropy and orbital moments", "method": {"name": "r²SCAN with spin–orbit coupling, in the projected form, by second variation, summed by tetrahedra", "program": "dft", "known_error": "On 20 ferromagnetic metals in our tests, given their measured structures and orders, it had the measured easy direction for 16 and the anisotropy constant within a factor of two for 10, but another order can reverse its sign. r²SCAN has no unique form for spins that can tilt. On 60 random magnets with small cells, in the DFT code but with smearing, older PAW data and coarser k-meshes, the spin–orbit part in its multicollinear form, which we trust less, differed from the projected form's by a median of 21%, and had the other sign for 6. In the projected form, second variation came within 10% of self-consistent runs for 56 of the 58 of those that had both."}, "notes": ["With so heavy an element, second variation can be a third off a self-consistent result.", "The anisotropy is for 0 K, and includes the dipolar energy. We haven't tested the orbital moments against measurements.", "An element's sites are numbered as they come in the structure.", "The remaining notes are on the crystal's structure and ground state.", "The magnetic orders were compared without spin–orbit coupling, which is strong on Rh, and can change which is lowest.", "r²SCAN can give a metal moments that are too large, or that the real one lacks, and can choose the wrong order."], "caution": "The crystal's structure or ground state is in some doubt; see the notes after the results.", "structure": {"cell": {"a": 3.985, "c": 12.022}, "sites": [["Rh", "1a", 0, 0, 0], ["Pt", "1c", 0.5, 0.5, 0], ["Pt", "2e", 0, 0.5, 0.5], ["Pt", "2h", 0.5, 0.5, 0.3314], ["Pt", "4i", 0, 0.5, 0.161], ["Sn", "2g", 0, 0, 0.3284]], "relaxed_in": "r²SCAN", "starting_structure": "a calculated one from the Alexandria database"}, "values": {"anisotropy_constant_MJ_per_m3": -2.32, "anisotropy_energy_meV_per_magnetic_atom": -2.8, "easy_plane_at_right_angles_to": "c", "direction_is_clear_of_the_k_point_error": true, "spin_magnetisation_T": 0.19, "orbital_moments_μB": {"spins along c": {"Rh": 0.055, "Pt1": 0.075, "Pt2": 0.017, "Pt3": 0.013, "Pt4": 0.07}, "spins along a": {"Rh": 0.085, "Pt1": 0.09, "Pt2": 0.015, "Pt3": 0.03, "Pt4": 0.065}}}, "ground_state": {"method": "r²SCAN", "program": "dft", "energy_above_hull_meV_per_atom": 46, "magnetic_order": "ferromagnetic", "kind_of_order_is_decided_in_this_method": false}, "notes_on_the_results": {"notes": ["Spin–orbit coupling is added to the collinear state by second variation. In r²SCAN the spin moments within atomic spheres are Rh 1.31, Pt1 0.33, Pt2 0.07, Pt3 0.12, Pt4 0.30 μB. The magnetic atoms are taken to be those of Rh.", "The spins lie in the plane at right angles to c. Along c they cost 2.76 meV per magnetic atom more, so K = −2.32 MJ/m³, to within about 0.16 from the k-points and how they are summed.", "In meV per magnetic atom, the energy along a less that along c is made of −2.58 from spin–orbit coupling in second variation with smearing, −0.17 from removing the smearing and −0.01 from the dipolar fields between the atoms (without a sample's shape). Half the change in each element's spin–orbit energy is Rh −0.90, Pt −0.69, Sn −0.23. That splits what two elements cause together equally between them, and would add up to the first part if second order were exact.", "Orbital moments are means over a site's atoms, projected on orthogonalised (Löwdin) atomic orbitals, in second variation, and positive where parallel to the atom's spin.", "The anisotropy field 2|K|/M would be 30.2 T, but no field, magnetic hardness or energy product is given as a value where μ₀M is under 0.2 T.", "The dipolar part is summed over the spin density of the run without spin–orbit coupling. It leaves out each atom's field on itself, taking an atom to be all the points that lie nearest to it.", "In its projected form, r²SCAN sees the spin density only along the direction that is being tested, so a tilt of the spins away from that direction has no exchange field.", "The finest k-mesh has 5,400 points. The directions' energies are summed on it by tetrahedra, which have no smearing but converge more slowly with the k-mesh. The density, the spin and orbital moments and the elements' shares have a Gaussian smearing of 0.1 eV. The PAW data and the cutoff, of 627 eV, are the defaults of the DFT code.", "The remaining notes are on the crystal's structure and ground state.", "The magnetic order is undecided, since the lowest states are too close to rank with confidence."]}, "run_times": {"this_property": ["r²SCAN single point (12 atoms, 200 k-points, spin-polarised): 40 s on 8 vCPUs (Intel Xeon).", "NumPy and SciPy, dipolar sum over the spin density: 10 s on 8 vCPUs (Intel Xeon).", "r²SCAN single point with force-theorem magnetic anisotropy, continued from the converged state, 2 runs (12 atoms, 200 k-points, spin-polarised): 4.2 min (1,600-point k-mesh for the non-self-consistent bands) and 13 min (5,400-point k-mesh for the non-self-consistent bands) on 8 vCPUs (Intel Xeon).", "Together these used 2.4 vCPU-hours."]}}